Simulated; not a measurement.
{"series": "A film of polar (Pca2₁) HfO₂ (001), 8 cation planes thick, at the polar bulk's lattice, between Mo(110) electrodes", "what_changes": "the amount of O at the top face", "about": "These values are gathered from the members' own records, and the series may have further members that aren't given here. A pair of members is compared in the methods that have both. The methods disagree on it if two put it in opposite orders, each by more than any stated margin, and it's otherwise too close to tell if one is within that margin. Signs are counted likewise. A percentage is null where the mean size is within the margin. Agreement between methods doesn't show that they're right.", "quantities": [{"quantity": "the electron barrier at the top electrode, with the polarisation pointing towards it, with HSE06's band edges, in eV", "methods_and_checks": ["Each is a shorted, periodic stack at 0 K, relaxed in r²SCAN+rVV10 in VASP from one domain, with interfaces that the learned potential PET-MAD proposed. The other methods are single points on that structure. The electrodes are strained onto the film, by amounts and in cells that can differ between members. An alloy is one ordered arrangement. A stack with an electrode of pure Fe, Co or Ni has collinear spin, and any other has no spin, even if it's magnetic. A barrier is the distance from the Fermi level to the film's band edge, extrapolated to its outermost cations along the straight line of the electrostatic potential at its middle's atoms, whose slope is the field. In a polar (001) fluorite that line is fitted with a tail from each face, which falls to 31% a plane, so its field is the one that the middle would have without the faces' distortions. The values with HSE06's edges are r²SCAN+rVV10's, moved by HSE06's shift of the edge in the film's bulk, so for one bulk their changes are r²SCAN+rVV10's own. These ideal interfaces miss our marks against measured ones, which are rough, oxidised and full of defects. Our 52 barriers with HSE06's edges are a mean of 0.6 eV (28%) off, counting three that we couldn't calculate as wholly wrong, and their changes between electrodes 0.47 eV (94%), with 71% of signs right. In GaN the Fermi level always came out too near the valence band, by up to 1.2 eV. In our own tests, HSE06 in the whole stack differed from its edges alone by a mean of 0.15 eV, and by up to 0.7 (25%). An electrode twice as thick moved two stacks' barriers by up to 0.07 eV (3%), and Quantum ESPRESSO matched VASP's PBEsol barriers to a mean of 0.01 eV (under 1%). Faces of nearly the same energy can have very different barriers, and the search can miss a lower one. Between HfO₂, Hf₀.₅Zr₀.₅O₂ and ZrO₂ on one electrode, beyond the usual shift between those films, 30% of the barriers differed by over 0.25 eV (14% of their mean), and the worst by 2.5 eV, which can reverse the change on switching. So such a difference may come from the face that was found, and not from the film or electrode."], "members": [{"member": "1 O removed for each outermost cation", "note": "The film is reconstructed at the face that the polarisation points towards, which can move a barrier by several tenths of an eV. It has doubts on the k-mesh.", "HSE06's edges on r²SCAN+rVV10's line-up": 1.05}, {"member": "1/2 O removed for each outermost cation", "note": "The film is reconstructed at the face that the polarisation points towards, which can move a barrier by several tenths of an eV. It has doubts on the k-mesh.", "HSE06's edges on r²SCAN+rVV10's line-up": 1.41}, {"member": "no change", "HSE06's edges on r²SCAN+rVV10's line-up": 2.8}, {"member": "1/2 O added for each outermost cation", "HSE06's edges on r²SCAN+rVV10's line-up": 2.08}, {"member": "1 O added for each outermost cation", "note": "It has doubts on the k-mesh.", "HSE06's edges on r²SCAN+rVV10's line-up": 2.33}]}, {"quantity": "the electron barrier at the top electrode, with the polarisation pointing towards it, in eV", "methods_and_checks": ["Each is a shorted, periodic stack at 0 K, relaxed in r²SCAN+rVV10 in VASP from one domain, with interfaces that the learned potential PET-MAD proposed. The other methods are single points on that structure. The electrodes are strained onto the film, by amounts and in cells that can differ between members. An alloy is one ordered arrangement. A stack with an electrode of pure Fe, Co or Ni has collinear spin, and any other has no spin, even if it's magnetic. A barrier is the distance from the Fermi level to the film's band edge, extrapolated to its outermost cations along the straight line of the electrostatic potential at its middle's atoms, whose slope is the field. In a polar (001) fluorite that line is fitted with a tail from each face, which falls to 31% a plane, so its field is the one that the middle would have without the faces' distortions. These ideal interfaces miss our marks against measured ones, which are rough, oxidised and full of defects. Our 52 barriers with HSE06's edges are a mean of 0.6 eV (28%) off, counting three that we couldn't calculate as wholly wrong, and their changes between electrodes 0.47 eV (94%), with 71% of signs right. In GaN the Fermi level always came out too near the valence band, by up to 1.2 eV. In our own tests, HSE06 in the whole stack differed from its edges alone by a mean of 0.15 eV, and by up to 0.7 (25%). An electrode twice as thick moved two stacks' barriers by up to 0.07 eV (3%), and Quantum ESPRESSO matched VASP's PBEsol barriers to a mean of 0.01 eV (under 1%). Faces of nearly the same energy can have very different barriers, and the search can miss a lower one. Between HfO₂, Hf₀.₅Zr₀.₅O₂ and ZrO₂ on one electrode, beyond the usual shift between those films, 30% of the barriers differed by over 0.25 eV (14% of their mean), and the worst by 2.5 eV, which can reverse the change on switching. So such a difference may come from the face that was found, and not from the film or electrode."], "members": [{"member": "1 O removed for each outermost cation", "note": "The film is reconstructed at the face that the polarisation points towards, which can move a barrier by several tenths of an eV. It has doubts on the k-mesh.", "r²SCAN+rVV10": 0.62, "PBEsol": 0.53, "LDA": 0.49, "RPBE": 0.59, "TASK": 0.85}, {"member": "1/2 O removed for each outermost cation", "note": "The film is reconstructed at the face that the polarisation points towards, which can move a barrier by several tenths of an eV. It has doubts on the k-mesh.", "r²SCAN+rVV10": 0.99, "LDA": 0.76, "RPBE": 0.92, "TASK": 1.32}, {"member": "no change", "r²SCAN+rVV10": 2.37, "PBEsol": 2.08, "RPBE": 2.21, "TASK": 2.87}, {"member": "1/2 O added for each outermost cation", "r²SCAN+rVV10": 1.66, "PBEsol": 1.43, "LDA": 1.36, "RPBE": 1.55, "TASK": 2.08}, {"member": "1 O added for each outermost cation", "note": "It has doubts on the k-mesh.", "r²SCAN+rVV10": 1.91, "PBEsol": 1.64, "LDA": 1.57, "RPBE": 1.76, "TASK": 2.39}]}, {"quantity": "the electron barrier at the top electrode, with the polarisation pointing away from it, with HSE06's band edges, in eV"}, {"quantity": "the electron barrier at the top electrode, with the polarisation pointing away from it, in eV"}, {"quantity": "the upward polarisation in the film's middle, as a share of the bulk's at the same strain, after relaxing from the upward state", "methods_and_checks": ["Each is a shorted, periodic stack at 0 K, relaxed in r²SCAN+rVV10 in VASP from one domain, with interfaces that the learned potential PET-MAD proposed. The other methods are single points on that structure. The electrodes are strained onto the film, by amounts and in cells that can differ between members. An alloy is one ordered arrangement. A stack with an electrode of pure Fe, Co or Ni has collinear spin, and any other has no spin, even if it's magnetic. The barriers' changes on switching also miss our mark. Eight are a mean of 0.7 eV (130%) from measured ones, which is worse than guessing no change. SrRuO₃'s screening length on BaTiO₃ is 2.1 and 3.4 times two measured ones. An electrode twice as thick moved two stacks' changes by 0.05 eV (14 and 10%). Faces of nearly the same energy can have very different barriers, and the search can miss a lower one. Between HfO₂, Hf₀.₅Zr₀.₅O₂ and ZrO₂ on one electrode, beyond the usual shift between those films, 30% of the barriers differed by over 0.25 eV (14% of their mean), and the worst by 2.5 eV, which can reverse the change on switching. So such a difference may come from the face that was found, and not from the film or electrode."], "members": [{"member": "1 O removed for each outermost cation", "note": "The film is reconstructed at the face that the polarisation points towards, which can move a barrier by several tenths of an eV. It has doubts on the k-mesh.", "r²SCAN+rVV10": 0.81}, {"member": "1/2 O removed for each outermost cation", "note": "The film is reconstructed at the face that the polarisation points towards, which can move a barrier by several tenths of an eV. It has doubts on the k-mesh.", "r²SCAN+rVV10": 0.88}, {"member": "no change", "r²SCAN+rVV10": 1.05}, {"member": "1/2 O added for each outermost cation", "r²SCAN+rVV10": 0.96}, {"member": "1 O added for each outermost cation", "note": "It has doubts on the k-mesh."}]}, {"quantity": "the downward polarisation in the film's middle, as a share of the bulk's at the same strain, after relaxing from the downward state", "methods_and_checks": ["Each is a shorted, periodic stack at 0 K, relaxed in r²SCAN+rVV10 in VASP from one domain, with interfaces that the learned potential PET-MAD proposed. The other methods are single points on that structure. The electrodes are strained onto the film, by amounts and in cells that can differ between members. An alloy is one ordered arrangement. A stack with an electrode of pure Fe, Co or Ni has collinear spin, and any other has no spin, even if it's magnetic. The barriers' changes on switching also miss our mark. Eight are a mean of 0.7 eV (130%) from measured ones, which is worse than guessing no change. SrRuO₃'s screening length on BaTiO₃ is 2.1 and 3.4 times two measured ones. An electrode twice as thick moved two stacks' changes by 0.05 eV (14 and 10%). Faces of nearly the same energy can have very different barriers, and the search can miss a lower one. Between HfO₂, Hf₀.₅Zr₀.₅O₂ and ZrO₂ on one electrode, beyond the usual shift between those films, 30% of the barriers differed by over 0.25 eV (14% of their mean), and the worst by 2.5 eV, which can reverse the change on switching. So such a difference may come from the face that was found, and not from the film or electrode."], "members": [{"member": "1 O removed for each outermost cation", "note": "The film is reconstructed at the face that the polarisation points towards, which can move a barrier by several tenths of an eV. It has doubts on the k-mesh.", "r²SCAN+rVV10": 1.1}, {"member": "1/2 O removed for each outermost cation", "note": "The film is reconstructed at the face that the polarisation points towards, which can move a barrier by several tenths of an eV. It has doubts on the k-mesh.", "r²SCAN+rVV10": 1.08}, {"member": "1/2 O added for each outermost cation", "r²SCAN+rVV10": 1.09}, {"member": "1 O added for each outermost cation", "note": "It has doubts on the k-mesh."}]}, {"quantity": "the top electrode's electron barrier with the polarisation pointing away from it, less that with it pointing towards it, in eV"}, {"quantity": "the top electrode's effective screening length, in Å"}, {"quantity": "the built-in voltage, as the top's electron barrier less the bottom's at no displacement field, in V"}, {"quantity": "the energy polarised upwards less downwards, in J/m²", "methods_and_checks": ["Each is a shorted, periodic stack at 0 K, relaxed in r²SCAN+rVV10 in VASP from one domain, with interfaces that the learned potential PET-MAD proposed. The other methods are single points on that structure. The electrodes are strained onto the film, by amounts and in cells that can differ between members. An alloy is one ordered arrangement. A stack with an electrode of pure Fe, Co or Ni has collinear spin, and any other has no spin, even if it's magnetic. These energies have no measured values to be checked against. Faces of nearly the same energy can have very different barriers, and the search can miss a lower one. Between HfO₂, Hf₀.₅Zr₀.₅O₂ and ZrO₂ on one electrode, beyond the usual shift between those films, 30% of the barriers differed by over 0.25 eV (14% of their mean), and the worst by 2.5 eV, which can reverse the change on switching. So such a difference may come from the face that was found, and not from the film or electrode."], "members": [{"member": "1 O removed for each outermost cation", "note": "The film is reconstructed at the face that the polarisation points towards, which can move a barrier by several tenths of an eV. It has doubts on the k-mesh.", "r²SCAN+rVV10": 0.46, "PBEsol": 0.37, "LDA": 0.34, "RPBE": 0.43}, {"member": "1/2 O removed for each outermost cation", "note": "The film is reconstructed at the face that the polarisation points towards, which can move a barrier by several tenths of an eV. It has doubts on the k-mesh.", "r²SCAN+rVV10": 0.29, "PBEsol": 0.24, "LDA": 0.21, "RPBE": 0.3}, {"member": "1/2 O added for each outermost cation", "r²SCAN+rVV10": -0.01, "PBEsol": -0.02, "LDA": -0.02, "RPBE": -0.03}, {"member": "1 O added for each outermost cation", "note": "It has doubts on the k-mesh.", "r²SCAN+rVV10": -0.34, "PBEsol": -0.3, "LDA": -0.35, "RPBE": -0.2}], "agreement": {"margin": 0.03, "all methods": {"on_each_member's_sign": {"agree": 3, "disagree": 0}, "on_each_pair's_order": {"agree": 6, "disagree": 0}}, "PBEsol against r²SCAN+rVV10": {"on_each_member's_sign": {"agree": 3, "disagree": 0}, "on_each_pair's_order": {"agree": 6, "disagree": 0}, "mean_difference": -0.0275, "mean_absolute_difference_as_percent_of_the_mean_size": 17.3, "mean_absolute_difference_in_changes_between_members_as_percent_of_their_mean_size": 15.9}, "LDA against r²SCAN+rVV10": {"on_each_member's_sign": {"agree": 3, "disagree": 0}, "on_each_pair's_order": {"agree": 6, "disagree": 0}, "mean_difference": -0.055, "mean_absolute_difference_as_percent_of_the_mean_size": 20.0, "mean_absolute_difference_in_changes_between_members_as_percent_of_their_mean_size": 14.8}, "RPBE against r²SCAN+rVV10": {"on_each_member's_sign": {"agree": 3, "disagree": 0}, "on_each_pair's_order": {"agree": 6, "disagree": 0}, "mean_difference": 0.025, "mean_absolute_difference_as_percent_of_the_mean_size": 18.2, "mean_absolute_difference_in_changes_between_members_as_percent_of_their_mean_size": 20.0}}}, {"quantity": "the energy of the change, with the film polarised upwards, in eV for each atom or OH added, removed or replaced, against the gases' molecules", "methods_and_checks": ["Each is a shorted, periodic stack at 0 K, relaxed in r²SCAN+rVV10 in VASP from one domain, with interfaces that the learned potential PET-MAD proposed. The other methods are single points on that structure. The electrodes are strained onto the film, by amounts and in cells that can differ between members. An alloy is one ordered arrangement. A stack with an electrode of pure Fe, Co or Ni has collinear spin, and any other has no spin, even if it's magnetic. These energies have no measured values to be checked against. Faces of nearly the same energy can have very different barriers, and the search can miss a lower one. Between HfO₂, Hf₀.₅Zr₀.₅O₂ and ZrO₂ on one electrode, beyond the usual shift between those films, 30% of the barriers differed by over 0.25 eV (14% of their mean), and the worst by 2.5 eV, which can reverse the change on switching. So such a difference may come from the face that was found, and not from the film or electrode."], "members": [{"member": "1 O removed for each outermost cation", "note": "The film is reconstructed at the face that the polarisation points towards, which can move a barrier by several tenths of an eV. It has doubts on the k-mesh.", "r²SCAN+rVV10": 4.93, "PBEsol": 4.58, "LDA": 5.03, "RPBE": 4.05}, {"member": "1/2 O removed for each outermost cation", "note": "The film is reconstructed at the face that the polarisation points towards, which can move a barrier by several tenths of an eV. It has doubts on the k-mesh.", "r²SCAN+rVV10": 5.02, "PBEsol": 4.64, "LDA": 5.06, "RPBE": 4.19}, {"member": "1/2 O added for each outermost cation", "r²SCAN+rVV10": -4.38, "PBEsol": -4.06, "LDA": -4.53, "RPBE": -3.55}, {"member": "1 O added for each outermost cation", "note": "It has doubts on the k-mesh.", "r²SCAN+rVV10": -4.34, "PBEsol": -4.02, "LDA": -4.53, "RPBE": -3.36}], "agreement": {"margin": 0.05, "all methods": {"on_each_member's_sign": {"agree": 4, "disagree": 0}, "on_each_pair's_order": {"agree": 4, "disagree": 0}}, "PBEsol against r²SCAN+rVV10": {"on_each_member's_sign": {"agree": 4, "disagree": 0}, "on_each_pair's_order": {"agree": 5, "disagree": 0}, "mean_difference": -0.0225, "mean_absolute_difference_as_percent_of_the_mean_size": 7.3, "mean_absolute_difference_in_changes_between_members_as_percent_of_their_mean_size": 7.4}, "LDA against r²SCAN+rVV10": {"on_each_member's_sign": {"agree": 4, "disagree": 0}, "on_each_pair's_order": {"agree": 4, "disagree": 0}, "mean_difference": -0.05, "mean_absolute_difference_as_percent_of_the_mean_size": 2.6, "mean_absolute_difference_in_changes_between_members_as_percent_of_their_mean_size": 2.8}, "RPBE against r²SCAN+rVV10": {"on_each_member's_sign": {"agree": 4, "disagree": 0}, "on_each_pair's_order": {"agree": 5, "disagree": 0}, "mean_difference": 0.025, "mean_absolute_difference_as_percent_of_the_mean_size": 18.9, "mean_absolute_difference_in_changes_between_members_as_percent_of_their_mean_size": 19.3}}}, {"quantity": "the energy of the change, with the film polarised downwards, in eV for each atom or OH added, removed or replaced, against the gases' molecules", "methods_and_checks": ["Each is a shorted, periodic stack at 0 K, relaxed in r²SCAN+rVV10 in VASP from one domain, with interfaces that the learned potential PET-MAD proposed. The other methods are single points on that structure. The electrodes are strained onto the film, by amounts and in cells that can differ between members. An alloy is one ordered arrangement. A stack with an electrode of pure Fe, Co or Ni has collinear spin, and any other has no spin, even if it's magnetic. These energies have no measured values to be checked against. Faces of nearly the same energy can have very different barriers, and the search can miss a lower one. Between HfO₂, Hf₀.₅Zr₀.₅O₂ and ZrO₂ on one electrode, beyond the usual shift between those films, 30% of the barriers differed by over 0.25 eV (14% of their mean), and the worst by 2.5 eV, which can reverse the change on switching. So such a difference may come from the face that was found, and not from the film or electrode."], "members": [{"member": "1 O removed for each outermost cation", "note": "The film is reconstructed at the face that the polarisation points towards, which can move a barrier by several tenths of an eV. It has doubts on the k-mesh.", "r²SCAN+rVV10": 4.56, "PBEsol": 4.27, "LDA": 4.75, "RPBE": 3.7}, {"member": "1/2 O removed for each outermost cation", "note": "The film is reconstructed at the face that the polarisation points towards, which can move a barrier by several tenths of an eV. It has doubts on the k-mesh.", "r²SCAN+rVV10": 4.55, "PBEsol": 4.25, "LDA": 4.71, "RPBE": 3.7}, {"member": "1/2 O added for each outermost cation", "r²SCAN+rVV10": -4.36, "PBEsol": -4.03, "LDA": -4.5, "RPBE": -3.51}, {"member": "1 O added for each outermost cation", "note": "It has doubts on the k-mesh.", "r²SCAN+rVV10": -4.06, "PBEsol": -3.77, "LDA": -4.25, "RPBE": -3.2}], "agreement": {"margin": 0.05, "all methods": {"on_each_member's_sign": {"agree": 4, "disagree": 0}, "on_each_pair's_order": {"agree": 5, "disagree": 0}}, "PBEsol against r²SCAN+rVV10": {"on_each_member's_sign": {"agree": 4, "disagree": 0}, "on_each_pair's_order": {"agree": 5, "disagree": 0}, "mean_difference": 0.0075, "mean_absolute_difference_as_percent_of_the_mean_size": 6.9, "mean_absolute_difference_in_changes_between_members_as_percent_of_their_mean_size": 7.0}, "LDA against r²SCAN+rVV10": {"on_each_member's_sign": {"agree": 4, "disagree": 0}, "on_each_pair's_order": {"agree": 5, "disagree": 0}, "mean_difference": 0.005, "mean_absolute_difference_as_percent_of_the_mean_size": 3.9, "mean_absolute_difference_in_changes_between_members_as_percent_of_their_mean_size": 4.1}, "RPBE against r²SCAN+rVV10": {"on_each_member's_sign": {"agree": 4, "disagree": 0}, "on_each_pair's_order": {"agree": 5, "disagree": 0}, "mean_difference": 0.0, "mean_absolute_difference_as_percent_of_the_mean_size": 19.5, "mean_absolute_difference_in_changes_between_members_as_percent_of_their_mean_size": 19.4}}}]}